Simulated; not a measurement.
{"subject": "Diffusion of one Ge adatom on fcc Co(111)", "series": ["Adatoms on fcc Co(111), in which the adatom changes", "Ge adatoms on metals' close-packed faces, in which the substrate's metal changes"], "substrate": "The cell has Co₆₄ and one adatom, in 10.06 × 10.06 Å at 60°, and is 21.9 Å high. It was cut from the fcc crystal (a = 3.557 Å in RPBE), with close-packed rows along x, and its lowest 32 atoms are held. In RPBE the slab's moments of over 0.3 μB are all parallel. The clean slab was relaxed in each semilocal method, also from one random shake, which found nothing lower by over 0.02 eV. No other reconstruction was tried, whatever the real face does.", "method": {"RPBE": "Plane-wave PAW in the DFT code, with a cutoff of 420 eV (the middle of a smooth one), 3 × 3 k-points centred on Γ, Gaussian smearing of 0.15 eV extrapolated to zero, and a dipole correction. Spin is collinear, with a free moment. Each site and saddle is converged to 0.03 eV/Å on DFT's own forces, and each saddle's DFT curvature along its path is negative or nearly zero, unless a doubt says otherwise. Forces had an SCF tolerance of 1e-6 eV an atom, which is looser than the default. Each energy had the default, and the program's search for lower electronic states. In a magnetic slab that search keeps the order of the slab's moments.", "r²SCAN+rVV10": "Converged in the same way at its own lattice constant (-1.5%), with a cutoff of 510 eV. Its points began at RPBE's, and it had no search of its own for other sites or paths.", "search": "The learned potential PET-OMat-S v1.0.0, corrected to this case's 11 RPBE points, proposed the structures. From 6 unlike places it found 2 sites and traced 2 paths between sites, and 4 exchanges with one surface atom, of which DFT followed the lowest if it came within about 0.6 eV of the hops. Every energy here is DFT's, but which sites a saddle joins, and the stability of each point in other directions, rest on that corrected potential. An exchange that DFT didn't follow can still end far below the adatom's lowest site.", "left_out": "The energies have no zero-point or thermal part, and no spin–orbit coupling. The cell is neutral, and the surface has no defects but those named."}, "known_errors": ["Against 87 measured barriers on flat faces, mostly of metals, r²SCAN+rVV10's median error is 26% (0.08 eV), more often too high than too low, which misses our mark of 20%. Between cases that share an adatom or a substrate and differ by over 0.1 eV, it has the right order in 169 of 186 pairs, with a mean error of 47% of the mean difference. The measurements have errors too, and those of different laboratories sometimes differ severalfold. On the 67 that all three have, the median errors are 25% in r²SCAN+rVV10, 26% in PBEsol and 19% in RPBE.", "Against 26 measured adsorption energies of metal atoms, nearly all on metals, r²SCAN+rVV10's median error is 26% (0.53 eV; always guessing the measured median gives 15%), and it binds too strongly in 21. That misses our mark of 10%.", "A harder search from other starts, begun on another potential, was made for 24 random cases of this sort. It changed none of 31 barriers by over 0.03 eV, and 2 more had a value in only one of the searches. Rearranged structures are only met by chance, and it met one over 0.1 eV below the usual search's lowest in 1 of those cases. In one its lowest site was 1.6 eV (20%) higher.", "In 15 random cases on flat metals, two more layers with a finer k-mesh and more vacuum changed barriers by a mean of 0.01 eV (2% of their mean size) and at most 0.03 eV, and adsorption energies by a mean of 0.04 eV (1% or less of their mean size) and at most 0.14 eV. In 1 case the larger cell gave no barrier. In one more the two cells' lowest sites were unlike structures, 2.8 eV apart.", "In 11 random cases on flat metals, a wider cell changed barriers by a mean of 0.01 eV (3% of their mean size) and at most 0.07 eV, and adsorption energies by a mean of 0.04 eV (1% of their mean size) and at most 0.11 eV. In one more the two cells' lowest sites were unlike structures, 1.1 eV apart."], "meanings": "An adsorption energy is from the clean slab and the free atom, and is negative where the atom binds. A barrier for hopping is the highest saddle on the lowest route that was found from the adatom's lowest site to a copy of it, less that site's energy. A structure counts as rearranged, and not as a site, if an atom of the slab has left its place, or if the adatom lies over 2 Å below where it would touch the slab from above (by covalent radii).", "energies_eV": {"barrier for hopping, in the easiest direction": {"RPBE": 0.049, "r²SCAN+rVV10": 0.113}, "adsorption energy": {"RPBE": -3.803, "r²SCAN+rVV10": -4.711}}, "rates_per_second": {"about": "At 25, 100, 250 and 400 °C, for crossing one copy of that saddle from the site that its barrier counts from, by transition-state theory with no tunnelling or recrossing. Every method takes RPBE's prefactors, which treat the adatom alone, on a held slab, as a quantum harmonic oscillator. The prefactors haven't been checked against measurements, and an error of 0.1 eV in a barrier changes a rate 49-fold at 25 °C and 5.6-fold at 400 °C.", "hopping, in the easiest direction": {"prefactor": "1.3e12, 1.3e12, 1.3e12, 1.3e12 (from vibrations of 1.9, 1.9 and 5.4 THz at the site, and 2.9 and 5.5 THz across the saddle)", "RPBE": "1.9e11, 2.8e11, 4.3e11, 5.5e11", "r²SCAN+rVV10": "1.6e10, 3.8e10, 1.0e11, 1.8e11"}}, "routes_in_RPBE": {"barrier for hopping, in the easiest direction": "Routes of this height span the whole plane. On the corrected potential one of them has 2 moves, of 1.5 and 1.5 Å, and advances by (1.3, -2.2) Å."}, "sites_and_saddles_in_RPBE": {"lowest site": {"place": "an fcc hollow (above no atom of the second layer)", "nearest_neighbours_A": "3 Co at 2.41", "height_over_the_clean_slab's_outermost_atom_A": 1.94, "most_displaced_atom_of_the_slab": "Co, by 0.04 Å", "adatom's_Bader_charge_e": 0.14, "adatom's_Hirshfeld_moment_muB_along_the_top_layer's": -0.24, "change_in_the_work_function_eV": -0.09, "atoms_around_the_adatom_A": "Ge 0.00 0.00 0.00; Co -1.28 -0.74 -1.90; Co 1.28 -0.73 -1.91; Co 0.00 1.48 -1.90; Co 0.00 -2.90 -1.92; Co -2.51 1.46 -1.92; Co 2.51 1.45 -1.93; Co -1.26 0.73 -3.90; Co 0.00 -1.45 -3.90; Co 1.26 0.73 -3.90"}, "saddle of the hop": {"energy_over_the_lowest_site_eV": 0.049, "place": "0.2 Å from a bridge", "nearest_neighbours_A": "2 Co at 2.34, 1 Co at 2.72", "height_over_the_clean_slab's_outermost_atom_A": 1.92, "most_displaced_atom_of_the_slab": "Co, by 0.07 Å", "adatom's_Bader_charge_e": 0.14, "adatom's_Hirshfeld_moment_muB_along_the_top_layer's": -0.25, "change_in_the_work_function_eV": -0.1, "adatom's_rough_share_of_the_motion_along_the_path": 0.99, "atoms_around_the_adatom_A": "Ge 0.00 0.00 0.00; Co -0.83 1.05 -1.92; Co 0.49 -1.25 -1.92; Co 1.71 0.99 -1.87; Co -2.02 -1.17 -1.87; Co 0.46 3.18 -1.92; Co 2.98 -1.19 -1.92; Co 0.46 0.27 -3.88; Co -3.31 1.00 -1.92; Co -0.79 -3.37 -1.92"}, "other site 1": {"energy_over_the_lowest_site_eV": 0.04, "place": "an hcp hollow (above an atom of the second layer)", "nearest_neighbours_A": "2 Co at 2.40, 1 Co at 2.41", "height_over_the_clean_slab's_outermost_atom_A": 1.9, "most_displaced_atom_of_the_slab": "Co, by 0.05 Å", "adatom's_Bader_charge_e": 0.14, "adatom's_Hirshfeld_moment_muB_along_the_top_layer's": -0.26, "change_in_the_work_function_eV": -0.09, "atoms_around_the_adatom_A": "Ge 0.00 0.00 0.00; Co 0.00 -1.50 -1.88; Co -1.29 0.75 -1.88; Co 1.30 0.75 -1.88; Co -2.50 -1.44 -1.88; Co 2.51 -1.45 -1.88; Co 0.00 2.90 -1.88; Co 0.00 0.00 -3.85"}}, "clean_surface": {"work_function_eV": {"RPBE": 4.82, "r²SCAN+rVV10": 5.2}, "top_layer's_d_band_centre_from_the_Fermi_level_eV": {"RPBE": {"Co": -1.34}}, "largest_Hirshfeld_moment_of_an_atom_muB": {"RPBE": 1.76, "r²SCAN+rVV10": 1.86}}, "free_atom": {"moment_muB": {"RPBE": 2.0, "r²SCAN+rVV10": 2.0}}, "run_times": ["r²SCAN+rVV10 relaxation of a bulk metal in the DFT code (1 atoms): 13 s on 8 vCPUs (AMD EPYC).", "r²SCAN+rVV10 relaxation of a clean slab (64 atoms): 470 s on 16 vCPUs (AMD EPYC).", "RPBE relaxation of a bulk metal in the DFT code (1 atoms): 6 s on 8 vCPUs (AMD EPYC).", "RPBE relaxation of a clean slab, 2 runs (64 atoms): 52 to 285 s each on 16 vCPUs (Intel Xeon).", "search for sites and paths on the learned potential PET-OMat-S v1.0.0 (65 atoms): 129 s on 8 vCPUs (AMD EPYC).", "RPBE single points that steer the search in the DFT code, 3 runs (65 atoms): 13 to 15 s each on one H100.", "search for sites and paths on the learned potential PET-OMat-S v1.0.0, corrected to the DFT points so far, 2 runs (65 atoms): 80 to 166 s each on 8 vCPUs (AMD EPYC, Intel Xeon).", "RPBE points that settle a minimum, and its search for lower states, in the DFT code, 2 runs (65 atoms): 23 to 40 s each on one H100.", "RPBE points that settle a saddle, and its search for lower states, in the DFT code (65 atoms): 33 s on one H100.", "RPBE single point of a clean slab, with the search for lower states, in the DFT code (64 atoms): 154 s on 16 vCPUs (AMD EPYC).", "RPBE states of a free atom in the DFT code (1 atoms): 73 s on 8 vCPUs (AMD EPYC 9755).", "RPBE single points for the adatom's vibrations in the DFT code, 2 runs (65 atoms): 23 to 27 s each on one H100.", "r²SCAN+rVV10 single point of a clean slab, with the search for lower states, in the DFT code (64 atoms): 532 s on 16 vCPUs (Intel Xeon).", "r²SCAN+rVV10 states of a free atom in the DFT code (1 atoms): 141 s on 8 vCPUs (AMD EPYC).", "r²SCAN+rVV10 points that settle a minimum, and its search for lower states, in the DFT code, 2 runs (65 atoms): 32 to 37 s each on one H100.", "r²SCAN+rVV10 points that settle a saddle, and its search for lower states, in the DFT code (65 atoms): 57 s on one H100."]}